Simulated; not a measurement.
{"material": "Zr5Sn3B", "space_group": "P6_3/mcm (193)", "method": "Plane-wave PAW DFT in our DFT code, on a perfect, fully ordered crystal, which may really be disordered, or stable only at another pressure or temperature. The main method, r²SCAN, relaxed it at 0 K within its space group, and searched its primitive cell for a lower electronic or magnetic state. Its Fermi surface is in r²SCAN, PBEsol, LAK (the meta-GGA of Lebeda, Aschebrock and Kümmel), HSE06 and r²SCAN with spin–orbit coupling, all from that structure and any moments, with no further search. Spin–orbit coupling is left out unless it's named. The interpolated bands were cut into sheets at a row of energies, for a thermal mean at 295 K, and Chambers's formula was summed over the electrons' semiclassical orbits on them, without magnetic breakdown. Except in any section on phonons, the scattering isn't calculated. Every state is assumed to have either the same mean free path λ or the same relaxation time, whose size then cancels from the weak-field Hall coefficient. In r²SCAN, PBEsol, LAK, HSE06 and r²SCAN with spin–orbit coupling the sheets are the program's coarser ones, since the run with the usual ones failed. The Hall tensors for assumed scattering in r²SCAN, PBEsol, LAK, HSE06 and r²SCAN with spin–orbit coupling, at 295 K, and any bands' parts of them, come instead from further runs, in which our own code summed the weak-field limit of Chambers's formula over the sheets' triangles, with no orbits. Those sheets were cut at the usual accuracy.", "definitions": "The Hall tensor R is that of E = (R B) × J, and is negative for electrons. Its mean is a third of its trace. The Hall density is 1/|eR|, from that mean, and counts the carriers only for a single round pocket. ρλ is the resistivity times an equal path, and its mean is that of the mean conductivity. The Hall mobility is the size of the mean R over the mean resistivity, so in an anisotropic metal it mixes directions. It's left out where the anisotropy is extreme, or puts it above the mobility for every choice of axes. The ballistic conductance is per area of the named plane. x lies along a, y in the plane of a and b, and z at right angles to both.", "tests": "Our tests, as shares of a Hall tensor's largest component (or of 0.5e-10 m³/C, if that is more), for assumed scattering: in the main method, finer meshes and sheets moved about 4,000 metals' tensors at 0 K by a median 0.3%, about one in 100 by over 10%, and the worst by 56%. Our own sum over the triangles stands in for the orbits where the usual sheets failed, where ρλ differs over tenfold between directions, or where the tensors at 0 and 295 K lie very far apart. In PBEsol, VASP with BoltzTraP2 repeated 131 cells of up to 8 atoms within a median 2.5% for equal paths and 5% for equal times, though a tenth were over about 20% off, and the worst 73%. The finer settings moved the mean transverse magnetoresistance at 100 T nm by a median 0.3% of itself and up to 20%, where it's over 0.001%. HSE06's k-mesh is twice as coarse as the others', and neither it nor the phonons' meshes were tested.", "lab_check": "Our Hall coefficients missed their lab check, which was fixed beforehand for equal paths. In 15 nonmagnetic compounds at room temperature, two of them silicides and none an aluminide, the main method's differed from the measured ones by a median 59%, with one sign wrong, and 5 of 14 elements' signs were wrong too. For equal times the compounds' differed by 57%, with no sign wrong. With the phonons' own scattering they differed by 39%, with no sign wrong, in the 14 that gave a value. Most of the measurements are of films or were read off figures, and three doubtful ones were left out. Other studies of three of our worst misses, which we looked for only afterwards, differ from those used by up to tenfold and lie nearer to ours, so these figures may overstate our errors up to twofold.", "series": ["Crystals in P6_3/mcm with 6 Sn, 4+6 Zr and 2 X in the primitive cell: Hall coefficients"], "doubts": ["Some of these results are doubtful; see the notes after them."], "with_the_phonons'_scattering": "Its phonons weren't calculated, so its stability is unchecked too.", "Hall_coefficient_at_295_K_for_assumed_scattering_1e-10_m3_C": {"r²SCAN": {"equal_mean_free_paths": {"field along a": -2.68, "field along c": -1.91, "mean": -2.43}, "equal_relaxation_times": {"field along a": 1.62, "field along c": 0.216, "mean": 1.15}}, "PBEsol": {"equal_mean_free_paths": {"field along a": -1.31, "field along c": -4.39, "mean": -2.34}, "equal_relaxation_times": {"field along a": 2.11, "field along c": -0.627, "mean": 1.2}}, "LAK": {"equal_mean_free_paths": {"field along a": -3.2, "field along c": -1.61, "mean": -2.67}, "equal_relaxation_times": {"field along a": 0.986, "field along c": 0.312, "mean": 0.761}}, "HSE06": {"equal_mean_free_paths": {"field along a": -4.39, "field along c": -0.648, "mean": -3.14}, "equal_relaxation_times": {"field along a": 0.566, "field along c": 0.065, "mean": 0.399}}, "r²SCAN with spin–orbit coupling": {"equal_mean_free_paths": {"field along a": -2.88, "field along c": -2.35, "mean": -2.7}, "equal_relaxation_times": {"field along a": 1.54, "field along c": -1.88, "mean": 0.399}}}, "its_mean_for_equal_paths": {"sign": "All 5 methods with a value have it negative, though they share that assumption.", "range_across_methods_1e-10_m3_C": 0.8, "as_percent_of_their_mean_size": 30.0, "equal_times_give_the_opposite_sign_in": ["r²SCAN", "PBEsol", "LAK", "HSE06", "r²SCAN with spin–orbit coupling"]}, "by_band_in_r²SCAN_for_equal_paths": {"about": "The bands near the Fermi level, upwards in energy, but for those with next to no part. Two that a screw axis sticks together on a face of the zone count as one.", "bands": [{"percent_of_the_conductivity": 0.5, "part_of_the_mean_Hall_coefficient_1e-10_m3_C": 1.01}, {"percent_of_the_conductivity": 7.7, "part_of_the_mean_Hall_coefficient_1e-10_m3_C": 5.63}, {"percent_of_the_conductivity": 76.6, "part_of_the_mean_Hall_coefficient_1e-10_m3_C": -3.52}, {"percent_of_the_conductivity": 15.3, "part_of_the_mean_Hall_coefficient_1e-10_m3_C": -5.55}]}, "magnetoresistance": {"about": "The rise of the resistivity in a field, in % and to no finer than 0.001, for equal paths. It depends only on the field times the path. A mean is over fields and currents along x, y and z. These values have no lab check.", "transverse_mean": {"r²SCAN": {"100 T nm": 3.9, "1000 T nm": 66.0}, "PBEsol": {"100 T nm": 3.6, "1000 T nm": 65.0}, "LAK": {"100 T nm": 4.0, "1000 T nm": 67.0}, "HSE06": {"100 T nm": 4.1, "1000 T nm": 67.0}, "r²SCAN with spin–orbit coupling": {"100 T nm": 3.7, "1000 T nm": 64.0}}, "longitudinal_mean": {"r²SCAN": {"100 T nm": 1.7, "1000 T nm": 20.0}, "PBEsol": {"100 T nm": 1.6, "1000 T nm": 20.0}, "LAK": {"100 T nm": 1.7, "1000 T nm": 20.0}, "HSE06": {"100 T nm": 1.8, "1000 T nm": 20.0}, "r²SCAN with spin–orbit coupling": {"100 T nm": 1.5, "1000 T nm": 17.0}}, "in_r²SCAN_at_100_T_nm": {"field along x": {"current along x": 2.3, "current along y": 5.3, "current along z": 2.7}, "field along y": {"current along x": 5.3, "current along y": 2.4, "current along z": 2.7}, "field along z": {"current along x": 3.6, "current along y": 3.6, "current along z": 0.33}}}, "Fermi_surface": {"r²SCAN": {"rho_lambda_1e-16_ohm_m2": {"along a": 46.1, "along c": 12.1, "mean": 23.8}, "mean_speed_1e5_m_s": 3.52, "ballistic_conductance_1e15_S_m2": {"(0001)": 0.466, "(10-10)": 0.184, "(11-20)": 0.189, "(10-11)": 0.402}}, "PBEsol": {"rho_lambda_1e-16_ohm_m2": {"along a": 43.9, "along c": 11.9, "mean": 23.1}, "mean_speed_1e5_m_s": 3.23, "ballistic_conductance_1e15_S_m2": {"(0001)": 0.478, "(10-10)": 0.194, "(11-20)": 0.199, "(10-11)": 0.413}}, "LAK": {"rho_lambda_1e-16_ohm_m2": {"along a": 46.8, "along c": 12.2, "mean": 24.1}, "mean_speed_1e5_m_s": 3.55, "ballistic_conductance_1e15_S_m2": {"(0001)": 0.463, "(10-10)": 0.182, "(11-20)": 0.187, "(10-11)": 0.399}}, "HSE06": {"rho_lambda_1e-16_ohm_m2": {"along a": 48.9, "along c": 12.5, "mean": 24.8}, "mean_speed_1e5_m_s": 4.06, "ballistic_conductance_1e15_S_m2": {"(0001)": 0.45, "(10-10)": 0.175, "(11-20)": 0.178, "(10-11)": 0.387}}, "r²SCAN with spin–orbit coupling": {"rho_lambda_1e-16_ohm_m2": {"along a": 46.4, "along c": 12.3, "mean": 24.1}, "mean_speed_1e5_m_s": 3.48, "ballistic_conductance_1e15_S_m2": {"(0001)": 0.46, "(10-10)": 0.182, "(11-20)": 0.187, "(10-11)": 0.398}}}, "at_0_K": {"Hall_coefficient_1e-10_m3_C": {"r²SCAN": {"equal_mean_free_paths": {"field along a": -4.5, "field along c": -4.45, "mean": -4.48}, "equal_relaxation_times": {"field along a": 1.7, "field along c": -2.83, "mean": 0.186}}}, "largest_change_of_a_component_with_finer_meshes_and_sheets_in_r²SCAN": {"equal_mean_free_paths": {"1e-10_m3_C": 0.078, "percent_of_the_largest_component": 1.7}, "equal_relaxation_times": {"1e-10_m3_C": 0.016, "percent_of_the_largest_component": 0.6}}}, "copper_calculated_likewise": {"Hall_coefficient_at_295_K_1e-10_m3_C": {"with_the_phonons'_scattering": {"r²SCAN": -0.399, "PBEsol": -0.389, "RPBE": -0.477}, "equal_mean_free_paths": {"r²SCAN": -0.357, "PBEsol": -0.358, "LAK": -0.35, "HSE06": -0.375}, "equal_relaxation_times": {"r²SCAN": -0.452, "PBEsol": -0.453, "LAK": -0.444, "HSE06": -0.472}}, "transverse_magnetoresistance_at_100_T_nm_percent": {"r²SCAN": 0.027, "PBEsol": 0.027, "LAK": 0.027, "HSE06": 0.028}}, "structure_in_r²SCAN": {"conventional_cell": {"lengths_A": [8.5527, 8.5527, 5.8284], "angles_deg": [90.0, 90.0, 120.0]}, "primitive_vectors_A": [[8.5527, 0.0, 0.0], [-4.2763, 7.4068, 0.0], [0.0, 0.0, 5.8284]], "fractional_sites": [["Zr", 0.3333, 0.6667, 0.0], ["Zr", 0.6667, 0.3333, 0.5], ["Zr", 0.6667, 0.3333, 0.0], ["Zr", 0.3333, 0.6667, 0.5], ["Zr", 0.2296, 0.0, 0.25], ["Zr", 0.0, 0.2296, 0.25], ["Zr", 0.7704, 0.7704, 0.25], ["Zr", 0.7704, 0.0, 0.75], ["Zr", 0.0, 0.7704, 0.75], ["Zr", 0.2296, 0.2296, 0.75], ["Sn", 0.6011, 0.0, 0.25], ["Sn", 0.0, 0.6011, 0.25], ["Sn", 0.3989, 0.3989, 0.25], ["Sn", 0.3989, 0.0, 0.75], ["Sn", 0.0, 0.3989, 0.75], ["Sn", 0.6011, 0.6011, 0.75], ["B", 0.0, 0.0, 0.0], ["B", 0.0, 0.0, 0.5]]}, "notes_on_the_results": {"doubts": ["In HSE06 the program warned of a possible lower state, with a gap or unpaired spins, though true metals can get that warning too. None was searched for.", "The mean Hall coefficient's sign depends on the scattering: r²SCAN's for equal paths is the opposite of that for equal times, and so may be wrong.", "In r²SCAN its bands' parts of the mean Hall coefficient for equal paths nearly cancel, so unequal scattering could change even its sign.", "In r²SCAN its ρλ differs 3.8-fold between directions, so a polycrystal's Hall coefficient can lie far from this mean.", "In HSE06 and r²SCAN with spin–orbit coupling the Hall tensor's terms change sharply with energy, which our row of energies may not resolve, so at 295 K it may be 10% off or more."]}, "run_times": ["r²SCAN relaxation of the crystal, with a search for lower electronic states, in our DFT code (18 atoms): 303 s on 32 vCPUs (Intel Xeon).", "r²SCAN Fermi sheets at 295 K, with their orbits in a magnetic field, in our DFT code, in which at least one calculation stopped for want of memory: 177 s on 16 vCPUs (Intel Xeon).", "r²SCAN Fermi sheets at 295 K, with their orbits in a magnetic field, in our DFT code (18 atoms): 123 s on 16 vCPUs (AMD EPYC).", "r²SCAN Fermi sheets at 0 K, with their orbits in a magnetic field, in our DFT code, 2 runs (18 atoms): 28 to 170 s each on 16 vCPUs (AMD EPYC, Intel Xeon).", "PBEsol Fermi sheets at 295 K, with their orbits in a magnetic field, in our DFT code, in which at least one calculation stopped for want of memory: 149 s on 16 vCPUs (Intel Xeon).", "PBEsol Fermi sheets at 295 K, with their orbits in a magnetic field, in our DFT code (18 atoms): 87 s on 16 vCPUs (Intel Xeon).", "LAK Fermi sheets at 295 K, with their orbits in a magnetic field, in our DFT code, in which at least one calculation stopped for want of memory: 74 s on 16 vCPUs (AMD EPYC).", "LAK Fermi sheets at 295 K, with their orbits in a magnetic field, in our DFT code (18 atoms): 150 s on 16 vCPUs (AMD EPYC 9755).", "HSE06 Fermi sheets at 295 K, with their orbits in a magnetic field, in our DFT code, in which at least one calculation stopped for want of memory: 184 s on 16 vCPUs (AMD EPYC 9755).", "HSE06 Fermi sheets at 295 K, with their orbits in a magnetic field, in our DFT code (18 atoms): 140 s on 16 vCPUs (AMD EPYC).", "r²SCAN with spin–orbit coupling Fermi sheets at 295 K, with their orbits in a magnetic field, in our DFT code, in which at least one calculation stopped for want of memory: 375 s on 16 vCPUs (AMD EPYC 9755).", "r²SCAN with spin–orbit coupling Fermi sheets at 295 K, with their orbits in a magnetic field, in our DFT code (18 atoms): 195 s on 16 vCPUs (AMD EPYC).", "r²SCAN Fermi sheets at 295 K, for the sum over their triangles, in our DFT code (18 atoms): 991 s on 16 vCPUs (Intel Xeon).", "PBEsol Fermi sheets at 295 K, for the sum over their triangles, in our DFT code (18 atoms): 678 s on 16 vCPUs (AMD EPYC).", "LAK Fermi sheets at 295 K, for the sum over their triangles, in our DFT code (18 atoms): 649 s on 16 vCPUs (AMD EPYC).", "HSE06 Fermi sheets at 295 K, for the sum over their triangles, in our DFT code (18 atoms): 1,223 s on 16 vCPUs (Intel Xeon).", "r²SCAN with spin–orbit coupling Fermi sheets at 295 K, for the sum over their triangles, in our DFT code, in which at least one calculation stopped for want of memory: 243 s on 16 vCPUs (AMD EPYC).", "r²SCAN with spin–orbit coupling Fermi sheets at 295 K, for the sum over their triangles, in our DFT code (18 atoms): 710 s on 32 vCPUs (AMD EPYC)."]}